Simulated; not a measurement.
{"molecule": "AlCl3", "what": "The cross section and rate for the ionisation of aluminium trichloride by electrons, with its polarisability, in the gas", "formula": "AlCl3", "about": "Each species is calculated as one molecule in vacuum, in its lowest form found. Molecules are chosen to fill series, and some have never been made.", "series": ["The ions of MCl3, in the gas", "The ions of AlCl2X, in the gas", "The ions of AlX3, in the gas", "The ions of AlH₃₋ₙClₙ, in the gas", "The ions of AlMe₃₋ₙClₙ, in the gas", "The ions of AlEt₃₋ₙClₙ, in the gas", "The ions of Al(iPr)₃₋ₙClₙ, in the gas", "The ions of Al(iBu)₃₋ₙClₙ, in the gas", "The ions of Al(tBu)₃₋ₙClₙ, in the gas", "The ions of Al(CF3)₃₋ₙClₙ, in the gas", "The ions of Al(vinyl)₃₋ₙClₙ, in the gas", "The ions of Al(SiH3)₃₋ₙClₙ, in the gas", "The ions of AlF₃₋ₙClₙ, in the gas", "The ions of AlClₙ, in the gas", "The ions of AlCl₃₋ₙBrₙ, in the gas", "The ions of AlCl₃₋ₙIₙ, in the gas", "The ions of AlCl₃₋ₙ(NCO)ₙ, in the gas", "The ions of AlCl₃₋ₙ(NH2)ₙ, in the gas", "The ions of AlCl₃₋ₙ(NMe2)ₙ, in the gas", "The ions of AlCl₃₋ₙ(NEtMe)ₙ, in the gas", "The ions of AlCl₃₋ₙ(NEt2)ₙ, in the gas", "The ions of AlCl₃₋ₙ(OH)ₙ, in the gas", "The ions of AlCl₃₋ₙ(OMe)ₙ, in the gas", "The ions of AlCl₃₋ₙ(OEt)ₙ, in the gas", "The ions of AlCl₃₋ₙ(OiPr)ₙ, in the gas", "The ions of AlCl₃₋ₙ(SH)ₙ, in the gas"], "method": {"structure": "The lowest form found of the neutral, a singlet, from starts that the learned potential OrbMol-v2 proposed. It was relaxed in ωB97X-D3(BJ), in PySCF.", "cross_section": "The binary-encounter-Bethe (BEB) model of Kim and Rudd (Phys. Rev. A 50, 3954), a formula with no fitted constant, on the binding and kinetic energies of Hartree–Fock orbitals from PySCF 2.15.1. Those are in def2-TZVP. The level with the largest share (95%) of the orbital that ωB97X-D3(BJ)'s ion lacks is moved to ωB97M-V's vertical ionisation energy, as is any that lies above that, and the others keep Hartree–Fock's energies, which are often too deep. The rates depend strongly on those levels, so they're rougher than the peak. It's the total over all the ions that a collision gives, but leaves out excitation followed by autoionisation. Orbitals of like energies are listed together. Atoms beyond Ne have that basis uncontracted, and SBKJC core potentials, after Huo and Kim (Chem. Phys. Lett. 319, 576). Ionisation from those cores is left out.", "on_G₀W₀'s_levels": "The same sum, on ωB97X-D3(BJ)'s orbitals in that basis, with their binding energies from PySCF's G₀W₀ (density-fitted, by analytic continuation), and with no level moved. Each estimates a band of the photoelectron spectrum, without spin–orbit coupling, though beyond about 20 eV a real band often breaks up into satellites. Levels that DFT puts deeper than 40 eV only keep DFT's energies, and are marked so. A level's make-up is Löwdin's, in the free atoms' orbitals.", "dipole_and_polarisability": "ωB97M-V without its VV10 term, in PySCF, with all electrons in x2c-TZVPPall and diffuse functions. The polarisability is the electronic part alone, from the dipole in small static fields."}, "checks_against_measurements": ["On 13 measured peak cross sections of main-group molecules (etchants, CO2 and halides of Si, Ga, Ge and Sn), BEB on Hartree–Fock's levels is off by a mean of 1.54 Å² (20.6%), and it misses the limits that were set beforehand (20% in values, 50% in their differences, and 85% of those with the right sign). Its mean signed error is -9.8%, and its largest is 3.71 Å². Its differences between related molecules are 38% off, and 10 of the 11 that are clearly not zero have the right sign. On those 13, BEB on G₀W₀'s levels is off by 22.7%, and misses the limits too. On 7 more (alcohols, oxides of nitrogen and C2H2), which are too few to judge, the two are off by 12.5% and 20.6%, or 16.1% and 19.5% with a rough value for SiMe4.", "The rates, and the cross sections away from the peak, aren't checked.", "On 240 measured photoelectron bands up to 20 eV, of 50 small closed-shell molecules with no metal (matched in order), G₀W₀ is off by a mean of 0.24 eV (1.6%) and at most 1.0 eV, which passes the limit of 3% that was set beforehand. On 58 measured first bands of closed shells, many with heavy atoms, G₀W₀ is off by a mean of 0.15 eV (1.3%) and at most 0.5 eV, which passes the limit of 3% that was set beforehand. Radicals' aren't checked.", "On 16 measured polarisabilities (of hydrides, halides, three metallocenes and OsO4), ωB97M-V is off by a mean of 0.31 Å³ (3.6%), which passes the limit of 6% that was set beforehand, as do its trends. It had no case like this one, so this counts as unchecked."], "vertical_ionisation_energy_eV": {"ωB97M-V": 11.89, "PBE0-D3(BJ)": 11.42, "r²SCAN-D4": 11.13, "B2GP-PLYP-D3(BJ)": 11.77, "CCSD(T)": 12.07}, "Hartree–Fock_orbitals_[binding_eV,kinetic_eV,electrons]": [[12.7, 24.3, 2, "moved to the ionisation energy"], [13.3, 22.9, 8], [13.9, 20.3, 2], [14.9, 21.8, 4], [16.8, 18.5, 2], [30.0, 14.2, 6]], "BEB_cross_section_Å²": {"12 eV": 0.0108, "15 eV": 0.96, "20 eV": 3.94, "30 eV": 7.78, "50 eV": 10.8, "70 eV": 11.3, "100 eV": 10.8, "200 eV": 8.34, "500 eV": 4.75, "1000 eV": 2.84}, "its_peak": {"eV": 70, "Å²": 11.3}, "BEB_rate_coefficient_for_Maxwellian_electrons_m³_per_s": {"kT = 2 eV": {"value": 1.3e-16, "with_the_methods'_highest_and_lowest_ionisation_energies": [1.3e-16, 1.5e-16]}, "kT = 3 eV": {"value": 1.5e-15, "with_the_methods'_highest_and_lowest_ionisation_energies": [1.5e-15, 1.7e-15]}, "kT = 5 eV": {"value": 1.3e-14, "with_the_methods'_highest_and_lowest_ionisation_energies": [1.3e-14, 1.3e-14]}, "kT = 10 eV": {"value": 7.5e-14, "with_the_methods'_highest_and_lowest_ionisation_energies": [7.5e-14, 7.8e-14]}}, "on_G₀W₀'s_levels": {"G₀W₀_levels_[binding_eV,kinetic_eV,electrons,make-up]": [[12.1, 24.6, 2, "100% Cl 3p"], [12.7, 23.1, 8, "98% Cl 3p"], [13.3, 20.2, 2, "83% Cl 3p"], [14.2, 21.9, 4, "89% Cl 3p"], [16.0, 18.3, 2, "73% Cl 3p"], [25.4, 14.9, 4, "85% Cl 3s"], [25.9, 13.3, 2, "83% Cl 3s"]], "BEB_cross_section_Å²": {"15 eV": 1.33, "20 eV": 4.56, "30 eV": 8.73, "50 eV": 11.9, "70 eV": 12.3, "100 eV": 11.7, "200 eV": 8.95, "500 eV": 5.07, "1000 eV": 3.03}, "its_peak": {"eV": 68, "Å²": 12.3}, "BEB_rate_coefficient_for_Maxwellian_electrons_m³_per_s": {"kT = 2 eV": 1.6e-16, "kT = 3 eV": 1.9e-15, "kT = 5 eV": 1.5e-14, "kT = 10 eV": 8.5e-14}, "agreement": "Its first level, at 12.14 eV, is 2% above ωB97M-V's vertical ionisation energy. Its peak is 9% above that on Hartree–Fock's levels, and its rate at kT = 3 eV is 21% above theirs."}, "in_ωB97M-V": {"dipole_moment_D": 0.01, "mean_polarisability_Å³": 9.44}, "atoms_in_ωB97X-D3(BJ)_Å": "Al 0.000 0.000 0.000; Cl 0.424 1.219 -1.613; Cl 1.441 -0.357 1.436; Cl -1.869 -0.863 0.177", "run_times": ["ωB97X-D3(BJ) relaxations of a neutral species, with its vibrations, and its single points in four functionals and with spin–orbit coupling, and its ions at that structure, its Hartree–Fock orbitals and its dipole in small fields, in PySCF (4 atoms): 191 s on 4 vCPUs (AMD EPYC).", "ωB97X-D3(BJ) single points of a neutral and its cation, with the neutral's Hartree–Fock orbitals and G0W0 levels, in PySCF (4 atoms): 46 s on 4 vCPUs (Intel Xeon)."]}